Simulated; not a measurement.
{"formula": "LaTiSbO6", "space_group": "P-31c", "property": "orbital make-up of the electronic states", "method": {"name": "r²SCAN, with Löwdin's projections of the states", "program": "our DFT code", "known_error": "In our tests on 61 crystals, our DFT code and VASP agreed within 0.05 eV on a centre and 1 point on a share nine times in ten, but another choice of orbitals often changes a share by 10 to 60% of itself, and typically moves a centre by 0.1 eV, or by 0.3 for an early metal's d and 0.7 for a metal's p."}, "notes": ["Our DFT code projects the states on free atoms' orbitals, made orthogonal by Löwdin's method, and our own script averages over energy, so counts and shares are approximate.", "A shell's centre is the mean energy of the middle 80% of its filled states, over all its element's atoms, and its marks are the means around their 10% and 90% points. Its count includes its share of the bonds, so a formally empty shell has one too.", "What a shell has below the lowest energy that is counted, as in the 2s bands of N, O and F, is left out, so its count can be short.", "Energies are from the valence-band top, and states are counted down to −12 eV, or −17 for Sb 5s. A shell may have gaps between its marks, so its centre is a mean and needn't be a level. Weight in a distant band can pull a mark far out, and the centre too.", "The shares of the highest filled and the lowest empty state are means over any states that are degenerate with them. Those within 0.3 eV can differ, since a flatter band nearby can outweigh that state.", "The rest of the states lies in shells that aren't named, such as most elements' outer s, or in no orbital, as between the atoms. Most metals' empty p shells aren't projected on, so their neighbours' counts and shares take in part of that weight.", "The d shell of La is wide enough to take in part of the neighbours' states, so its weight in the filled states can be too high.", "The f shell of La is empty in the free atom, so its count is mixed in from other states, and its weight in the filled states depends much on the projection.", "These states are calculated without spin–orbit coupling, which would split Sb 5p.", "The remaining notes are on the crystal's structure and ground state.", "In a wide-gap oxide of Ti, V, Nb, Ta, Mo or W, the gap in r²SCAN is typically 0 to 15% below the measured edge of absorption, by our tests."], "caution": "The crystal's structure or ground state is in some doubt; see the notes after the results.", "structure": {"cell": {"a": 5.226, "c": 10.372}, "sites": [["La", "2b", 0, 0, 0], ["Ti", "2c", "1/3", "2/3", 0.25], ["Sb", "2d", "2/3", "1/3", 0.25], ["O", "12i", 0.002, 0.3754, 0.1445]], "relaxed_in": "r²SCAN", "starting_structure": "a calculated one from the Alexandria database"}, "values": {"filled_shells": {"La 5d": {"electrons_per_atom": 1.0, "centre_eV": -2.28, "lower_mark_eV": -4.3, "upper_mark_eV": -0.7}, "La 4f": {"electrons_per_atom": 0.2, "centre_eV": -1.2, "lower_mark_eV": -3.4, "upper_mark_eV": -0.3}, "Ti 3d": {"electrons_per_atom": 1.9, "centre_eV": -2.56, "lower_mark_eV": -4.2, "upper_mark_eV": -1.0}, "Sb 5s": {"electrons_per_atom": 0.7, "centre_eV": -6.98, "lower_mark_eV": -7.5, "upper_mark_eV": -6.1}, "Sb 5p": {"electrons_per_atom": 1.0, "centre_eV": -4.0, "lower_mark_eV": -4.4, "upper_mark_eV": -2.5}, "O 2p": {"electrons_per_atom": 4.9, "centre_eV": -1.7, "lower_mark_eV": -4.2, "upper_mark_eV": -0.3}}, "shares_within_0.3_eV_of_the_valence_band_top_percent": {"O 2p": 95, "La 5d": 1, "Ti 3d": 1, "La 4f": 1, "the rest": 2}, "shares_within_0.3_eV_of_the_conduction_band_bottom_percent": {"Ti 3d": 72, "O 2p": 11, "Sb 5s": 10, "La 5d": 1, "La 4f": 1, "the rest": 4}, "shares_of_the_highest_filled_state_percent": {"O 2p": 96, "La 4f": 1, "the rest": 2}, "shares_of_the_lowest_empty_state_percent": {"Ti 3d": 70, "Sb 5s": 12, "O 2p": 10, "La 4f": 1, "the rest": 7}}, "ground_state": {"method": "r²SCAN", "program": "our DFT code", "energy_above_hull_meV_per_atom": 8, "magnetic_order": "none"}, "notes_on_the_results": {"notes": ["The remaining notes are on the crystal's structure and ground state.", "The crystal lies 8 meV per atom above another structure of this formula, one built by analogy with a form of LaTiTaO₆, in space group Pna2_1."]}, "run_times": {"this_property": ["Our DFT code, r²SCAN single point with density of states (18 atoms, 108 k-points, 864-point k-mesh for the density of states): 19 s on 16 vCPUs (AMD EPYC)."]}}